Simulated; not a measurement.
{"conductor": "NiAl (CsCl type)", "boundary": "Σ9 (221)[1-10] symmetric tilt boundary", "disorientation_deg": 38.9, "guest": "Ru in place of Ni", "series": ["The resistance that guests add to the Σ9 (221)[1-10] symmetric tilt boundary of NiAl (CsCl type)", "The resistance that Ru adds to conductors' grain boundaries"], "method": "Landauer transmission at zero bias between two semi-infinite perfect crystals, from plane-wave PAW DFT in our DFT code, in r²SCAN, PBEsol and LAK (the meta-GGA of Lebeda, Aschebrock and Kümmel), all on one structure. The junction's potential comes from a slab of 102 atoms, with about 15 Å or more of each crystal, k-points that span 38 Å or more, a Gaussian smearing of 0.1 eV and no search for lower electronic states. Each crystal's potential comes from a bulk run of its own. The plane waves fade out smoothly around 480 eV in r²SCAN, 360 eV in PBEsol and 570 eV in LAK. The conductance per area, G, is averaged over the electrons' energies at 300 K, with the atoms at rest, and is summed over 679 inequivalent k-points in r²SCAN, which the program refined. With G₁ and G₂ the perfect crystals' ballistic conductances, the specific resistance is 1/G − (1/G₁ + 1/G₂)/2, a formula that takes the arriving electrons' directions to be randomised. 1 fΩ m² is 10⁻¹⁵ Ω m². Those sizes and methods are of the cell with 4.06 guests per nm². The clean boundary has the same cutoffs, in its own repeat.", "structure_found_by": "The clean boundary is flat, ordered and at 0 K. 5,180 trials on interatomic potentials, ranked by the learned potential PET-MAD, proposed its forms, at the crystal's own composition. r²SCAN relaxed the best in a periodic bicrystal, whose boundaries are about 14 Å apart, and this is the lowest that ended soundly, or the simplest that ties with it. It was then set between two perfect crystals at r²SCAN's lattice, which were held at the offset of that bicrystal's grains, and r²SCAN relaxed the 20 Å between them again, in a slab with about 7 Å or more of each. At 1.35 guests per nm², a learned potential proposed the guest's sites, r²SCAN relaxed 6 of them, and the lowest sound one was taken. Each denser cell starts from that site in a smaller repeat, with no new search, so it needn't be the lowest form at its coverage, and whether it would form wasn't calculated. Every cell was relaxed as a bicrystal with guests at one of its two boundaries, whose grains could part and slide, and then between perfect crystals as the clean one was. The guests are an ordered array, and not a random one. The dilute guest had no moment over 0.1 μB, so no cell has spin.", "tests": "On 15 ordered grain boundaries in 11 conductors, 25 Å of each crystal in the slab changed the resistance by at most 0.5%. Relaxing a region about 10 Å thicker around each of those boundaries changed its resistance by at most 2%. As a second code, SIESTA with TBtrans repeated 200 of our smaller ordered boundaries in PBEsol, on the same structures and by the same formula. Of those, 95 had a guest, and 183 were drawn at random. It gave no result on 2 more. Our DFT code's whole resistance differed from SIESTA's by a median 1.3%, and by at most 20%. In seven null tests, in which the guest was the host's own atom in a shaken supercell, the resistance came within 1.5% of the clean boundary's, and our margin for a real change is twice that. Without the refined run, what the guests add in the main method moved by a median 0.2% of the clean boundary's resistance, and by at most 3%, in 51 cells of 19 cases. A null test at copper's coherent twin was then 3.6% off, so without that run the margin is 7% at a boundary that reflects under a tenth.", "lab_check": "We found no usable measurement of what a known amount of an impurity adds to a boundary's resistance. On elemental metals' clean boundaries this method missed its lab check, as in earlier studies, since real polycrystals resisted up to several times as much.", "doubts": ["Some of these results are doubtful; see the notes after them."], "the_dilute_site": {"about": "In r²SCAN, PBEsol and RPBE, on r²SCAN's structures, scaled to each method's lattice, at a fixed length and at 0 K. A negative energy favours the boundary over the guest's lowest such site in the bulk. In 20 tests, twice the area moved such an energy by about 0.04 eV on average (3 to 6% of the mean size), and by 0.2 eV at most. The lab check above isn't of these energies.", "sort": "in place of Ni", "distance_from_the_boundary's_plane_A": 1.45, "segregation_energy_eV": {"r²SCAN": 0.07, "PBEsol": 0.07, "RPBE": 0.07}}, "by_coverage": [{"guests_per_nm2": 1.35, "guests'_spacing_along_their_rows_and_between_those_A": [8.6, 8.6], "doubts": ["Some of these results are doubtful; see the notes after them."], "results": {"r²SCAN": {"specific_resistance_fOhm_m2": 1.1, "conductance_per_fOhm_m2": 0.4905, "perfect_crystal's_ballistic_conductance_per_fOhm_m2": 1.06, "percent_of_channels_reflected": 53.7, "program's_estimate_of_the_k_sum's_error_in_the_conductance_percent": 0.8}, "PBEsol": {"specific_resistance_fOhm_m2": 1.05, "conductance_per_fOhm_m2": 0.5034, "perfect_crystal's_ballistic_conductance_per_fOhm_m2": 1.06, "percent_of_channels_reflected": 52.7, "program's_estimate_of_the_k_sum's_error_in_the_conductance_percent": 0.8}, "LAK": {"specific_resistance_fOhm_m2": 1.15, "conductance_per_fOhm_m2": 0.4778, "perfect_crystal's_ballistic_conductance_per_fOhm_m2": 1.06, "percent_of_channels_reflected": 54.9, "program's_estimate_of_the_k_sum's_error_in_the_conductance_percent": 0.8}}, "clean_boundary's_specific_resistance_fOhm_m2": {"r²SCAN": 1.11, "PBEsol": 1.06, "LAK": 1.18}, "added_resistance_fOhm_m2": {"r²SCAN": -0.02, "PBEsol": -0.01, "LAK": -0.03}, "added_as_percent_of_the_clean": {"r²SCAN": -2, "PBEsol": -1, "LAK": -3}, "agreement": "The change is within our margin of 3% in every method.", "in_r²SCAN": {"guest's_neighbours_within_1.25_times_its_shortest_bonds_A": {"Al": [2.47, 2.47, 2.52, 2.53, 2.61, 2.61, 2.62, 2.63], "Ni": [2.71, 2.71, 2.79, 2.87]}, "widening_over_the_clean_boundary_A": 0.0, "grains'_slide_from_the_start_A": 0.05, "largest_change_in_a_distance_under_3.5_A_from_the_start_A": 0.02, "guest's_Bader_charge_e": -3.23}, "notes_on_the_results": {"doubts": ["In r²SCAN and PBEsol and LAK this cell or the clean one lacks the second, refined self-consistent run, so their difference is less sure."]}}, {"guests_per_nm2": 4.06, "guests'_spacing_along_their_rows_and_between_those_A": [4.0, 6.1], "doubts": ["Some of these results are doubtful; see the notes after them."], "results": {"r²SCAN": {"specific_resistance_fOhm_m2": 1.15, "conductance_per_fOhm_m2": 0.4777, "perfect_crystal's_ballistic_conductance_per_fOhm_m2": 1.06, "percent_of_channels_reflected": 54.9, "program's_estimate_of_the_k_sum's_error_in_the_conductance_percent": 0.7}, "PBEsol": {"specific_resistance_fOhm_m2": 1.1, "conductance_per_fOhm_m2": 0.4914, "perfect_crystal's_ballistic_conductance_per_fOhm_m2": 1.06, "percent_of_channels_reflected": 53.9, "program's_estimate_of_the_k_sum's_error_in_the_conductance_percent": 0.7}, "LAK": {"specific_resistance_fOhm_m2": 1.2, "conductance_per_fOhm_m2": 0.4659, "perfect_crystal's_ballistic_conductance_per_fOhm_m2": 1.06, "percent_of_channels_reflected": 55.9, "program's_estimate_of_the_k_sum's_error_in_the_conductance_percent": 0.7}}, "clean_boundary's_specific_resistance_fOhm_m2": {"r²SCAN": 1.11, "PBEsol": 1.06, "LAK": 1.18}, "added_resistance_fOhm_m2": {"r²SCAN": 0.03, "PBEsol": 0.03, "LAK": 0.02}, "added_as_percent_of_the_clean": {"r²SCAN": 3, "PBEsol": 3, "LAK": 2}, "agreement": "The change is within our margin of 3% in some of the methods.", "in_r²SCAN": {"guest's_neighbours_within_1.25_times_its_shortest_bonds_A": {"Al": [2.49, 2.49, 2.51, 2.57, 2.58, 2.61, 2.61, 2.64], "Ni": [2.68, 2.68, 2.81, 2.88, 3.07, 3.07]}, "widening_over_the_clean_boundary_A": 0.03, "grains'_slide_from_the_start_A": 0.24, "largest_change_in_a_distance_under_3.5_A_from_the_start_A": 0.11, "guest's_Bader_charge_e": -3.0}, "notes_on_the_results": {"doubts": ["In r²SCAN and PBEsol and LAK this cell or the clean one lacks the second, refined self-consistent run, so their difference is less sure."]}}], "the_boundary": {"about": "In r²SCAN, for the clean boundary in the periodic bicrystal. A bond joins unlike atoms within 3.1 Å. An atom is disturbed if its neighbours lie, as a root mean square, over a tenth of the shortest bond from their places in either grain.", "lattice_constants_A": [2.864, 2.864, 2.864], "energy_J_m2": 1.198, "excess_volume_A3_per_A2": 0.5, "repeat's_area_A2": 24.6, "the_boundary's_plane_is": "no mirror or glide plane", "disturbed_atoms_per_nm2": 61.0, "net_bonds_missing_per_nm2": 24.4, "shortest_distances_A": {"bicrystal": {"Al–Al": 2.65, "Al–Ni": 2.34, "Ni–Ni": 2.4}, "bulk": {"Al–Al": 2.86, "Al–Ni": 2.48, "Ni–Ni": 2.86}}}, "structure_at_4.06_guests_per_nm2": {"guest's_place_among_the_atoms_between_counted_from_0": 22, "repeat_in_the_plane_A": [[4.05, 0.0, 0.0], [2.025, 6.075, 0.0]], "lower_crystal": {"fills_the_heights_below_A": 4.28, "vectors_A": [[4.05, 0.0, 0.0], [-2.025, 6.075, 0.0], [0.0, -2.7, 0.9546]], "atoms_A": [["Ni", 2.025, 4.879, 4.519], ["Al", 2.025, 4.204, 6.905]]}, "atoms_between_A": [["Ni", 2.025, 4.881, 4.515], ["Al", 4.05, 3.531, 4.998], ["Ni", 2.025, 2.174, 5.465], ["Al", 4.05, 0.835, 5.962], ["Ni", 4.05, 5.567, 6.42], ["Al", 2.025, 4.21, 6.896], ["Ni", 4.05, 2.869, 7.387], ["Al", 2.025, 1.515, 7.859], ["Ni", 4.05, 0.149, 8.366], ["Al", 4.05, 4.883, 8.786], ["Ni", 2.025, 3.564, 9.294], ["Al", 4.05, 2.144, 9.762], ["Ni", 2.025, 0.775, 10.184], ["Al", 2.025, 5.604, 10.918], ["Ni", 4.05, 4.141, 11.07], ["Al", 2.025, 2.835, 11.625], ["Ni", 4.05, 1.752, 12.273], ["Ni", 2.025, 0.123, 12.497], ["Al", 4.05, 3.858, 13.541], ["Al", 2.025, 5.857, 13.695], ["Al", 2.025, 1.831, 14.147], ["Ni", 2.024, 3.958, 15.092], ["Ru", 4.049, 5.69, 15.336], ["Al", 4.049, 0.798, 16.168], ["Ni", 2.024, 2.1, 16.653], ["Al", 4.049, 3.517, 16.722], ["Ni", 2.025, 4.755, 17.444], ["Al", 2.024, 0.071, 17.935], ["Ni", 4.049, 1.528, 18.442], ["Al", 2.024, 2.834, 18.922], ["Ni", 4.049, 4.169, 19.341], ["Al", 2.024, 5.521, 19.817], ["Ni", 2.025, 0.802, 20.307], ["Al", 4.049, 2.151, 20.813], ["Ni", 2.024, 3.503, 21.296], ["Al", 4.049, 4.849, 21.736], ["Ni", 4.049, 0.109, 22.22], ["Al", 2.024, 1.466, 22.704], ["Ni", 4.049, 2.821, 23.181], ["Al", 2.024, 4.169, 23.665]], "upper_crystal": {"fills_the_heights_above_A": 23.896, "vectors_A": [[-4.05, 0.0, 0.0], [2.025, -6.075, 0.0], [0.0, 2.7, 0.9546]], "atoms_A": [["Ni", 4.049, 1.467, 18.408], ["Al", 4.049, 2.142, 20.794]]}}, "notes_on_the_results": {"doubts": ["Few or none of the search's random starts led straight to this form, so a lower one may well exist.", "In r²SCAN the guest hardly binds to this boundary, if at all, so it wouldn't gather there. Its site lies 1.4 Å from the plane."]}, "run_times": ["r²SCAN relaxation between two leads, in our DFT code (70 atoms): 10 s on one H200.", "r²SCAN relaxation of a bicrystal and its third vector, in our DFT code, 2 runs (168 atoms): 56 to 69 s each on 32 vCPUs (AMD EPYC, AMD EPYC 9755).", "r²SCAN relaxation between two leads, in our DFT code, 2 runs (70 to 210 atoms): 69 to 330 s each on 32 vCPUs (AMD EPYC).", "r²SCAN transmission in our DFT code, 2 runs (102 to 306 atoms): 60 to 236 s each on one H100.", "PBEsol transmission in our DFT code, 2 runs (102 to 306 atoms): 61 to 221 s each on one H100.", "LAK transmission in our DFT code, 2 runs (102 to 306 atoms): 68 to 300 s each on one H100.", "r²SCAN transmission in our DFT code (102 atoms): 524 s on 32 vCPUs (AMD EPYC 9755).", "PBEsol transmission in our DFT code (102 atoms): 582 s on 32 vCPUs (Intel Xeon).", "LAK transmission in our DFT code (102 atoms): 718 s on 32 vCPUs (Intel Xeon).", "r²SCAN relaxation of a bicrystal and its third vector, in our DFT code, 2 runs (56 atoms): 34 to 116 s each on 16 vCPUs (Intel Xeon, Intel Xeon 6975P-C)."]}